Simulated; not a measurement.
{"fragment": "SiHF3", "formula": "SiHF3", "face": "IrSi(011)", "about": "Part of a network of reactions for the thermal atomic layer deposition of IrSi on itself. The slab was cut from the crystal at rev-vdW-DF2's lattice (a = 5.556, b = 3.295, c = 6.265 Å), and is 7.4 Å thick, with its lowest 50% of atoms held and Si outermost. In rev-vdW-DF2 it had the lowest surface energy, by only 1 to 3%, of 38 endings of 9 low-index faces that aren't polar, each in its smallest cell, at chemical potentials midway between those of the film's equilibria with its two neighbouring solids. In rev-vdW-DF2's tests of this slab with Cl, CO and an adatom, a finer k-mesh than the energies' moved an energy of adsorption by up to 0.03 eV (1.6%), and more held layers by 0.07 eV (4.1%), where the percentages are of those energies' mean size.", "method": "Plane-wave PAW DFT. rev-vdW-DF2 made the structures and vibrations, from starts that learned potentials proposed, and r²SCAN+rVV10, optB88-vdW and RPBE are single points on those structures. optB88-vdW is close kin to rev-vdW-DF2, so their agreement shows little, and RPBE has no dispersion, so it binds large fragments too weakly. A star marks what is adsorbed. Each fragment is alone in its cell on a clean face, where a film that grows is crowded and rough. Energies are electronic, with no zero-point energy unless they say so. The slab is Ir48Si48, with its lowest 48 atoms held, in a cell of 1.57 nm² by 25 Å, with a dipole correction. Its k-mesh is 2×2 shifted for structures and 2×2 shifted for energies, which are extrapolated from a Gaussian smearing of 0.2 eV. Each energy had a search for lower electronic states. rev-vdW-DF2's also tested for a magnet, and the other methods have spin only where it found one. Free molecules and solids were relaxed in rev-vdW-DF2 too, in cells and meshes of their own, and each method has one cutoff for them and the slab. Atoms count as bonded within 1.22 times the sum of their covalent radii plus 0.1 Å, and hollows of different stacking aren't told apart. Wavenumbers are with the slab held still, so by the reduced mass the stretch of a bond to one of its atoms is too low, by up to about half where that atom is much the lighter.", "search": "The learned potential PET-MAD relaxed 112 starts, which were made by bringing the free molecule down onto the face, so a form that lies behind a barrier isn't among them. It then tried 64 changes to the lowest. Another learned potential relaxed 144 more starts. DFT relaxed 5 of the proposed structures.", "known_errors": ["Against 9 binding energies of H, O and small molecules on Ru, Rh and Ir, derived from measurements, the mean absolute error was 0.33 eV (29% of the mean size) in rev-vdW-DF2, 0.49 (43%) in r²SCAN+rVV10, 0.33 (29%) in optB88-vdW and 0.29 (25%) in RPBE. In rev-vdW-DF2, all of them were too strong. RPBE's error is mostly that of NH₃ and two alkanes, which it binds too weakly or not at all. In rev-vdW-DF2, 7 differences between them of over 0.2 eV (0.61 on average) were 25% off, and 100% had the right sign. So rev-vdW-DF2 missed our pass mark (0.2 eV and 25%, with differences under 50% off and 85% right in sign). Trends between faces are barely tested. No measured case had a halogen, a precursor or a large ligand, or was on Mo or a compound.", "A random 75 early fragments were searched again, about three times as hard and from another seed. In rev-vdW-DF2 that found a state over 0.1 eV lower (3% of a mean formation energy) in 6 of them, by at most 0.8 eV. The larger ones among them had had about 50 to 65 starts on PET-MAD, where later ones have 112."], "adsorption_energy_eV": {"reaction": "SiHF3(g) → SiHF3*", "rev-vdW-DF2": -0.24, "r²SCAN+rVV10": -0.32, "optB88-vdW": -0.31, "RPBE": 0.11, "range": "0.43 eV, 176% of their mean size (0.08 eV without RPBE)", "signs": "differ, but only by RPBE's"}, "formation_energy_eV": {"reaction": "3 HF(g) + SiH4(g) → SiHF3* + 3 H2(g)", "rev-vdW-DF2": -4.16, "r²SCAN+rVV10": -4.47, "optB88-vdW": -4.37, "RPBE": -3.41, "range": "1.06 eV, 26% of their mean size (0.31 eV without RPBE)", "signs": "agree"}, "desorption": {"about": "Whole, by detailed balance with an ideal gas, assuming that every collision sticks with no barrier, on 15 sites a nm². It may react sooner. The adsorbate's atoms vibrate harmonically on a rigid slab, with imaginary modes and those under 50 cm⁻¹ raised to that, which understates the entropy of what is loosely bound.", "°C": [200, 300, 400], "rev-vdW-DF2_zero_point_change_on_adsorbing_eV": 0.01, "free_energy_of_adsorption_at_10_Pa_eV": {"rev-vdW-DF2": [0.85, 1.06, 1.27], "r²SCAN+rVV10": [0.77, 0.98, 1.19], "optB88-vdW": [0.79, 1.0, 1.21]}, "log10_rate_constant_per_s": {"rev-vdW-DF2": [13.0, 13.2, 13.4], "r²SCAN+rVV10": [12.2, 12.5, 12.8], "optB88-vdW": [12.3, 12.7, 12.9], "range": [0.8, 0.7, 0.6]}, "unbound_at_this_structure_or_too_weakly_bound_for_a_rate_in": ["RPBE"]}, "in_rev-vdW-DF2": {"bonded": "no bond to the slab", "bonds_to_the_slab_Å": "none, and the nearest contact is 2.99 Å", "own_bonds_Å": {"F1–Si2": 1.59, "Si2–H3": 1.47, "Si2–F4": 1.59, "Si2–F5": 1.59}, "bader_charge_e": -0.05, "bader_charges_e": {"F1": -0.84, "Si2": 3.14, "H3": -0.64, "F4": -0.86, "F5": -0.85}, "work_function_eV": {"clean": 4.95, "with_it": 5.09}, "largest_move_of_a_slab_atom_Å": 0.02, "wavenumbers_cm-1": "14 16 25 38 44 51 286 291 397 785 791 801 928 943 2263", "structure_Å": "F1 0.00 0.00 4.71; Si2 -0.26 0.33 3.18; H3 0.58 -0.50 2.32; F4 -1.81 0.06 2.90; F5 0.01 1.87 2.96"}, "run_times": ["a search for a fragment's poses with the learned potential PET-MAD (101 atoms): 387 s on 16 vCPUs (AMD EPYC).", "relaxations with a learned potential, and not DFT (101 atoms): 15 s on one shared H100.", "rev-vdW-DF2 relaxation of a slab, 6 runs (96 to 101 atoms): 55 to 646 s each on 16 vCPUs (AMD EPYC, Intel Xeon).", "rev-vdW-DF2 single point on a slab, with a search for lower electronic states, 3 runs (96 to 101 atoms): 29 to 1,056 s each on 16 vCPUs (AMD EPYC, Intel Xeon).", "r²SCAN+rVV10 single point on a slab, with a search for lower electronic states, 2 runs (96 to 101 atoms): 116 to 136 s each on 16 vCPUs (AMD EPYC).", "optB88-vdW single point on a slab, with a search for lower electronic states, 2 runs (96 to 101 atoms): 31 to 55 s each on 16 vCPUs (AMD EPYC, Intel Xeon).", "RPBE single point on a slab, with a search for lower electronic states, 2 runs (96 to 101 atoms): 21 to 50 s each on 16 vCPUs (AMD EPYC, Intel Xeon).", "rev-vdW-DF2 force constants of an adsorbate by finite differences in the DFT code (101 atoms): 1,209 s on 16 vCPUs (Intel Xeon)."]}